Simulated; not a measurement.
{"formula": "Ga2AlSb3", "space_group": "I-4m2", "property": "surface energy and band edges", "of": {"face": "(1 1 6)", "termination": "Ga2AlSb3, with Ga2AlSb3 at 2.16 Å beneath it as cut"}, "method": {"name": "r²SCAN+rVV10 on a slab, with HSE06 for the band edges that are marked so", "program": "dft", "known_error": "In our tests on ten faces, ionisation energies were on average 0.4 eV off in HSE06 and 0.8 in r²SCAN, and up to 1.1 and 1.7 too low (MgO), and seven faces' affinities 0.3 and 0.4 eV off on average, and up to 0.9 and 1.2; the surface energy is untested."}, "notes": ["The cut breaks 5.0 Ga–Sb (2.65 Å) and 2.5 Al–Sb (2.66 Å) bonds per nm², for the two new faces together.", "The slab is bare and stoichiometric. A learned potential (PET-OMat) chose its cut and starting positions, from which r²SCAN+rVV10 relaxed it, with its middle held. A reconstruction may have been missed.", "The remaining notes are on the crystal's structure and ground state.", "Without spin–orbit coupling, a narrow gap in r²SCAN+rVV10 of a compound of Sb, Te, Hg or Tl can be too wide as well as too narrow.", "With spin–orbit coupling a gap in r²SCAN+rVV10 is usually too narrow, so it needn't be nearer the real one than the gap without."], "values": {"surface_energy_J_per_m2": 0.72, "ionisation_energy_eV": 4.79, "electron_affinity_eV": 3.96, "ionisation_energy_hse06_eV": 4.93, "electron_affinity_hse06_eV": 3.74, "gap_at_face_eV": 0.84, "tensile_surface_stress_averaged_over_directions_N_per_m": 0.5, "outer_atoms_move_out_from_slab_middle_A": {"Ga": -0.51, "Sb": 0.27, "Al": -0.51}}, "structure": {"cell": {"a": 4.329, "c": 18.37}, "sites": [["Ga", "4e", 0, 0, 0.3328], ["Al", "2a", 0, 0, 0], ["Sb", "2c", 0, 0.5, 0.25], ["Sb", "4f", 0, 0.5, 0.584]], "relaxed_in": "r²SCAN+rVV10", "starting_structure": "a guess, made by putting other elements into another crystal's structure, and relaxing or resizing it with learned potentials", "slab": {"atoms": 48, "thickness_A": 17.3, "surface_cell": {"a": 6.12, "b": 12.99, "gamma": 90.0}}}, "ground_state": {"method": "r²SCAN+rVV10", "program": "dft", "energy_above_hull_meV_per_atom": 3, "magnetic_order": "none"}, "notes_on_the_results": {"notes": ["The values leave out spin–orbit coupling, which takes the crystal's gap from 0.84 to 0.63 eV, and can move both band edges."]}, "run_times": {"this_property": ["The learned potential PET-OMat, first guess at the structure, which DFT may not use (6 atoms): 15 s on 4 vCPUs (Intel Xeon).", "The learned potential PET-OMat, screening and relaxations of candidate slabs, 4 runs (at most 128 atoms): from 28 s (1 face) to 2.9 min (13 faces) on 16 vCPUs, summing to 5.0 min.", "r²SCAN+rVV10 relaxation in a fixed cell, 6 runs (cell with vacuum): from 20 s (24 atoms, 16 k-points, 4 steps) to 2.1 min (48 atoms, 12 k-points, 5 steps) on 16 vCPUs (AMD EPYC), summing to 5.2 min.", "r²SCAN+rVV10 single point, 16 runs: from 10 s (6 atoms, 224 k-points) to 3.4 min (36 atoms, 78 k-points, cell with vacuum) on 16 vCPUs (AMD EPYC), summing to 14 min.", "r²SCAN+rVV10 single point, 5 runs: from 19 s (6 atoms, 168 k-points) to 1.9 min (6 atoms, 1,248 k-points) on 4 vCPUs (AMD EPYC), summing to 3.7 min.", "r²SCAN+rVV10 single point with band energies, 3 runs (cell with vacuum): from 50 s (36 atoms, 25 k-points, bands at 20 k-points) to 1.9 min (48 atoms, 15 k-points, bands at 14 k-points) on 16 vCPUs (AMD EPYC), summing to 4.3 min.", "r²SCAN+rVV10 single point with band energies (6 atoms, 147 k-points, bands at 1 k-point): 8 s on 4 vCPUs (AMD EPYC).", "HSE06 single point with band energies (6 atoms, 147 k-points, bands at 3 k-points): 38 s on 16 vCPUs (AMD EPYC).", "HSE06 single point, 3 runs (cell with vacuum): from 6.7 min (24 atoms, 9 k-points) to 26 min (30 atoms, 6 k-points) on 16 vCPUs (AMD EPYC), summing to 42 min.", "Together these used 19 vCPU-hours.", "These runs were for 5 cuts of its faces together."]}}